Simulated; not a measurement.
{"formula": "ZrTi2O6", "space_group": "P1", "property": "second-order optical susceptibility", "method": {"name": "r²SCAN perturbation theory to third order, for the electrons at low frequency with the ions held", "program": "The DFT code, with our own scripts for the figures over directions", "known_error": "In our tests on 17 crystals with gaps over 1.5 eV in r²SCAN, a main entry was typically 15% from the one measured with infrared light and at worst 3 times it, in NaNO₂, and small entries were far rougher."}, "notes": ["The response has local fields but no excitons, and keeps r²SCAN's own gap, which is about 3.2 eV on its k-mesh, though a mesh can miss the band edges.", "d is half of χ⁽²⁾, in Voigt's notation with x along a, y along b and z normal to both. Symmetry, and Kleinman's at low frequency, gives the entries that aren't listed, and all change sign in the inverted crystal.", "A powder's d is Kurtz and Perry's root mean square over orientations, which ignores phase matching. The largest d is a size, without its sign.", "The remaining notes are on the crystal's structure and ground state.", "In a wide-gap oxide of Ti, V, Nb, Ta, Mo or W, the gap in r²SCAN is typically 0 to 15% below the measured edge of absorption, by our tests."], "structure": {"cell": {"a": 4.721, "b": 5.544, "c": 15.002, "alpha": 89.94, "beta": 88.8, "gamma": 89.93}, "sites": [["Zr", "1a", 0, 0, 0], ["Zr", "1a", 0.0108, 0.9789, 0.3289], ["Zr", "1a", 0.4954, 0.1112, 0.5041], ["Zr", "1a", 0.9803, 0.595, 0.8342], ["Ti", "1a", 0.4764, 0.489, 0.664], ["Ti", "1a", 0.5022, 0.4764, 0.3324], ["Ti", "1a", 0.4988, 0.4731, 1.0024], ["Ti", "1a", 0.4814, 0.123, 0.8305], ["Ti", "1a", 0.5136, 0.1151, 0.1677], ["Ti", "1a", 0.9873, 0.6203, 0.5009], ["Ti", "1a", 1.0081, 0.6047, 0.1646], ["Ti", "1a", 0.9811, 0.9838, 0.6707], ["O", "1a", 0.186, 0.9127, 0.5623], ["O", "1a", 0.2023, 0.6887, 0.7183], ["O", "1a", 0.2315, 0.6754, 0.0566], ["O", "1a", 0.2268, 0.9047, 0.8852], ["O", "1a", 0.2505, 0.9011, 0.2165], ["O", "1a", 0.2469, 0.6807, 0.3939], ["O", "1a", 0.226, 0.1918, 0.7287], ["O", "1a", 0.2728, 0.4139, 0.2248], ["O", "1a", 0.2549, 0.421, 0.5584], ["O", "1a", 0.2598, 0.3918, 0.9027], ["O", "1a", 0.29, 0.1973, 0.3887], ["O", "1a", 0.309, 0.1849, 0.0624], ["O", "1a", 0.6663, 0.4175, 0.7723], ["O", "1a", 0.7154, 0.1908, 0.2729], ["O", "1a", 0.7207, 0.2028, 0.9309], ["O", "1a", 0.713, 0.1907, 0.6181], ["O", "1a", 0.7413, 0.4151, 0.4414], ["O", "1a", 0.7562, 0.4023, 0.1044], ["O", "1a", 0.7387, 0.686, 0.6071], ["O", "1a", 0.7535, 0.6922, 0.949], ["O", "1a", 0.7458, 0.9162, 0.7766], ["O", "1a", 0.7807, 0.9062, 0.117], ["O", "1a", 0.7817, 0.6683, 0.2739], ["O", "1a", 0.7845, 0.8968, 0.443]], "relaxed_in": "r²SCAN", "starting_structure": "a calculated one from the Materials Project"}, "values": {"powder_d_pm_per_V": 1.02, "largest_d_with_pump_and_harmonic_polarised_alike_pm_per_V": 1.59, "light_polarised_for_that_d": "at θ = 53° from z and φ = 139° from x", "d_pm_per_V": {"d14": -1.14, "d33": 0.41, "d22": 0.31, "d12": 0.24, "d16": 0.2, "d31": 0.18, "d11": -0.14, "d13": -0.02, "d23": -0.01, "d32": 0.0}, "refractive_indices_for_light_polarised": {"at θ = 89° from z and φ = −90° from x": 2.31, "at θ = 9° from z and φ = 8° from x": 2.471, "at θ = 81° from z and φ = 180° from x": 2.506}, "miller_ratio_pm_per_V": 0.009}, "ground_state": {"method": "r²SCAN", "program": "dft", "energy_above_hull_meV_per_atom": 32, "magnetic_order": "none"}, "notes_on_the_results": {"notes": ["Miller's ratio is the powder's d over the cube of the mean linear susceptibility. The run bounds its own numerical error at 0.01 pm/V in an entry of d."]}, "run_times": {"this_property": ["r²SCAN DFPT Raman tensors and χ⁽²⁾ with their ground state (36 atoms, 12 k-points, 40-point k-mesh for the density and further k-points of its own for the field's response): 5.2 min on 16 vCPUs (Intel Xeon)."]}}